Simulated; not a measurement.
{"formula": "CsCa(NO2)3", "space_group": "R3", "property": "lattice thermal conductivity", "of": {"temperature_K": 600}, "method": {"name": "the phonons' Boltzmann equation with three-phonon, four-phonon and isotope scattering, and wave-like tunnelling between branches, on forces from r²SCAN", "program": "The DFT code, phono3py 4.13 and FourPhonon 1.3, with our own scripts for the force constants", "known_error": "In our tests near 300 K, some in PBEsol, crystals that were too anharmonic for this method or had imaginary modes came out at 0.3 to 4 times the measured value."}, "notes": ["The crystal is taken as perfectly ordered, and any mixing of its elements on one kind of site, as in a solid solution, would usually lower the conductivity, and greatly if their masses differ widely.", "An element's sites are numbered in the order in which the structure lists them.", "Wavevectors q are in the reciprocal axes of the conventional cell.", "The remaining notes are on the crystal's structure and ground state.", "The gap in r²SCAN is typically 20 to 30% too narrow, by our tests."], "caution": "Some of these results are doubtful; see the notes after them.", "values": {"conductivity_W_per_m_K": null}, "structure": {"cell": {"a": 7.803, "c": 9.616}, "sites": [["Cs", "3a", 0, 0, 0], ["Ca", "3a", 0, 0, 0.4661], ["N", "9b", 0.1744, 0.7939, 0.3122], ["O", "9b", 0.0088, 0.7756, 0.2835], ["O", "9b", 0.104, 0.3608, 0.4178]], "relaxed_in": "r²SCAN", "starting_structure": "a calculated one from the Materials Project"}, "ground_state": {"method": "r²SCAN", "program": "dft", "energy_above_hull_meV_per_atom": 108, "magnetic_order": "none"}, "notes_on_the_results": {"notes": ["The conductivity isn't settled, since the calculation gives its phonons a mean width of 68.0% of their frequencies, counting none as over 100%, which is too wide for the method, whose limit is 8%. That width may be the method's error, since the crystal has stiff bonds, with phonons up to 1381 cm⁻¹, and where such bonds swing, as in a molecular ion, this method can overstate four-phonon scattering. Without four-phonon scattering, whose calculated rates are unsure once they are so high, the mean width would be 7.5%. The fitted force constants give no imaginary phonon.", "The solution itself came to 1.69 W/(m K), as a mean over directions. That and the figures below may be far off, and count as no values. In our tests, crystals that were too anharmonic mostly came out at 0.4 to 0.9 times their measured conductivities, but CuI at 4 times. The force constants were fitted to the forces in 128 randomly displaced supercells, with Born charges found by perturbation theory with r²SCAN.", "By direction, the solution came to 1.63 W/(m K) in the plane of a and b, and 1.82 along c.", "The heat capacity is 2.33 MJ/(m³ K). In displacements as large as classical thermal motion's, the cubic forces are 24% of the harmonic ones. The strongest bonds set that figure, which says little of a loosely held atom. Over all the modes, most of which carry little heat, the phonons' widths are on average 68.0% of their frequencies, and would be 7.5% without four-phonon scattering. Four-phonon collisions make 47% of the scattering of those that carry the heat.", "Half of the heat is carried by phonons below 29 cm⁻¹, and nine tenths below 75, in a spectrum that reaches 1381 and whose widest gap runs from 364 to 838. Half is carried by free paths of over 3.8 nm, in modes that hold 0.32% of the heat capacity. Half is carried by phonons that are faster than 2.1 km/s, and half by those that live longer than 1.6 ps. These medians follow whichever modes still carry the heat, so more scattering can raise them.", "By frequency, in steps of 20 cm⁻¹ from zero, the shares of the heat are 23, 46, 18, 4, 1, 0, 1, 1, 1 and 1%, with 4% above 200. By branch, counted from the lowest at each wavevector, the first 6 carry 27, 29, 32, 2, 1 and 0%, and the other 27 together 8%.", "These are the 8 modes with the largest shares of the heat on this mesh of 735 wavevectors, each with its number of equivalent wavevectors, its frequency, speed and lifetime, and their joint share: branch 3 at q = (1/7, 0, 0), ×6, 26 cm⁻¹, 3.6 km/s, 3.5 ps, 10.3%; branch 2 at q = (1/7, 0, 0), ×6, 17 cm⁻¹, 2.5 km/s, 4.7 ps, 7.0%; branch 3 at q = (0, 0, 1/5), ×2, 26 cm⁻¹, 3.6 km/s, 4.6 ps, 5.0%; branch 1 at q = (1/7, 0, 0), ×6, 15 cm⁻¹, 2.2 km/s, 4.1 ps, 4.6%; branch 3 at q = (0, 1/7, 1/5), ×6, 37 cm⁻¹, 3.4 km/s, 1.9 ps, 4.5%; branch 2 at q = (1/7, 0, 1/5), ×6, 19 cm⁻¹, 2.0 km/s, 4.6 ps, 3.9%; branch 3 at q = (1/7, 0, 1/5), ×6, 39 cm⁻¹, 3.2 km/s, 1.6 ps, 3.4%; branch 1 at q = (0, 1/7, 1/5), ×6, 17 cm⁻¹, 1.9 km/s, 3.0 ps, 2.3%. The modes nearest Γ also stand for the longer waves that the mesh misses, so their shares, and those of the lowest frequencies, depend on the mesh. The four-phonon rates are sampled at random, so the lifetime and share of a mode that is scattered mostly that way can be far off.", "It would be 27% higher without four-phonon scattering, the same with one isotope of each element, and the same by relaxation times. Tunnelling between modes gives 91% of it, or 1.5 W/(m K), which is left out of the shares of the heat above. In grains of 100 nm, whose walls scatter every phonon, it is 1.68 W/(m K), or 99% as much. That includes 1.5 W/(m K) of tunnelling, which was calculated again with the walls' scattering added to the modes' widths. Of the heat in those grains, tunnelling aside, half is carried below 31 cm⁻¹ and nine tenths below 79, and the lowest three branches carry 87%. With tunnelling, the conductivity within such a grain is 1.62 W/(m K) along a, 1.62 along b and 1.81 along c. Tunnelling isn't calculated again for the mean values without four-phonon scattering and with one isotope of each element, but is held at 1.5 W/(m K).", "By the fitted force constants, the lowest optical mode at Γ is 72 cm⁻¹, moving the atoms mostly perpendicular to c, with 49% of its kinetic energy on Cs, 30% on O (21% on O2) and 12% on Ca; and the lowest mode of the waves that double the cell, at q = (1/2, 0, 1/2), is 42 cm⁻¹, with 66% of its kinetic energy on Cs and 21% on O (13% on O1). A mode can be low because its atoms are heavy, so these shares needn't show which atom is held most loosely.", "At 600 K its phonons are strongly damped. Heat then also shifts their frequencies, which is left out, and can change the value by a third or more. The widths and the four-phonon share may be too high, and the conductivity too low, since the crystal has stiff bonds, with phonons up to 1381 cm⁻¹, and where such bonds swing, as in a molecular ion, this method can overstate four-phonon scattering.", "A separate calculation of its harmonic spectrum, by frozen waves, found no imaginary mode at its own wavevectors."]}, "run_times": {"this_property": ["Drawing of randomly displaced supercells: 2 s on 4 vCPUs (AMD EPYC).", "r²SCAN single point, 106 runs: from 7 s (33 atoms, 6 k-points) to 22 s (44 atoms, 2×2×2 k-mesh) on 4 vCPUs (AMD EPYC), summing to 23 min.", "r²SCAN single point, 26 runs: from 6 s (33 atoms, 18 k-points) to 11 s (55 atoms, 9 k-points) on 16 vCPUs (AMD EPYC), summing to 3.4 min.", "r²SCAN DFPT permittivity and Born charges with their ground state (11 atoms, 54 k-points, further k-points of its own for the field's response): 7 s on 16 vCPUs (AMD EPYC).", "phono3py and FourPhonon, phonon Boltzmann transport with three-phonon scattering and randomly sampled four-phonon processes, after a fit of force constants to given forces (11 atoms, 735 three-phonon q-points): 4.1 min on 16 vCPUs (AMD EPYC).", "Together these used 3.6 vCPU-hours."]}}